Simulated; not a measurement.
{"formula": "CoF2", "space_group": "P4_2/mnm", "property": "relaxed structure and ground state", "method": {"name": "optB86b-vdW", "program": "VASP 6.6.1", "in_general": "The crystal is relaxed with density functional theory in VASP, a plane-wave PAW code, using optB86b-vdW, a nonlocal van der Waals functional, with spin. DFT starts from a learned potential's guess (PET-MAD or PET-OMat) where that lies near the starting structure, and from the starting structure too where the guess goes far. A few collinear magnetic orders are tried wherever a moment survives, and the relaxation keeps the starting symmetry unless such an order lowers it. All this is at 0 K, for perfectly ordered crystals, without zero-point energy, spin–orbit coupling or a Hubbard U. VASP gives the energies, forces and stresses, and our own optimiser moves the atoms and the cell, with the stress corrected for the finite cutoff.", "caveats": ["This functional's exchange is a GGA's, which makes a magnetic insulator's gap far too narrow, or closes it. In our test rev-vdW-DF2 gave NiCl₂ 1.0 eV, where HSE06 gave 4.2."]}, "notes": ["This functional's exchange is a GGA's, which makes a magnetic insulator's gap far too narrow, or closes it. In our test rev-vdW-DF2 gave NiCl₂ 1.0 eV, where HSE06 gave 4.2."], "values": {"volume_Å3_per_atom": 11.65, "density_g_per_cm3": 4.61, "formation_energy_eV_per_atom": -1.788, "band_gap_eV": 0.38, "least_direct_gap_eV": 0.49, "magnetic_order": "antiferromagnetic", "net_spin_moment_μB_per_formula_unit": 0.0, "largest_atomic_spin_moment_μB": 2.5}, "structure": {"cell": {"a": 4.675, "c": 3.198}, "sites": [["Co", "2a", 0, 0, 0], ["F", "4f", 0.3028, 0.3028, 0]], "relaxed_in": "optB86b-vdW", "starting_structure": "a measured one from the Crystallography Open Database", "before_relaxation": {"space_group": "P4_2/mnm", "cell": {"a": 4.696, "c": 3.179}, "sites": [["Co", "2a", 0, 0, 0], ["F", "4f", 0.3034, 0.3034, 0]]}}, "measured": ["Measured at 293 K: a = 4.696 Å and c = 3.179 Å (O'Toole and Streltsov, Acta Crystallographica B, 2001; COD 2103614). The relaxed volume is 0.3% smaller. In the measured cell, the relaxed fractional coordinates put every atom within 0.01 Å of its measured place."], "notes_on_the_results": {"notes": ["Relaxed CoF₂: space group P4_2/mnm, 6 atoms in the primitive cell, 11.65 Å³ per atom, 4.61 g/cm³", "Neighbours: Co has 6 F (2 at 2.00 and 4 at 2.06 Å) [CoF₆ octahedron, angles 78 to 102°]. F has 3 Co (1 at 2.00 and 2 at 2.06 Å). The shortest Co–Co distance is 3.20 Å.", "Formation energy: −1.788 eV per atom, from ferromagnetic hcp Co (space group P6_3/mmc) and F₂ molecules.", "Magnetism: antiferromagnetic, with no net moment. Spins are parallel out to 3.20 Å, and opposed in all of the Co–Co pairs at 3.67 Å and in none at 4.67 Å. The spins form alternating (100) layers, 2.3 Å apart. The moments within atomic spheres, whose radii are about 0.4 of each atom's shortest bond and so grow with it, are Co ±2.50 μB.", "This is the lowest state found from 12 collinear starts. On the structure relaxed from parallel spins, rougher runs with fewer k-points give the states these energies in meV per Co, by the share of Co–Co pairs that are opposed: all at 3.23 Å, half at 3.66 Å and 3/4 at 4.65 Å, −12.7; all at 3.23 Å, half at 3.66 Å and 1/4 at 4.65 Å, −12.6; all at 3.23 Å, half at 3.66 Å and half at 4.65 Å, −12.3; half at 3.23 Å, 3/4 at 3.66 Å and none at 4.65 Å, −11.6; this order (none at 3.23 Å, all at 3.66 Å and none at 4.65 Å), −11.3; parallel, 0. With each relaxed and with the full k-points, this state lies 12.6 meV per Co below parallel spins. The order that is lowest in the list ends 0.5 meV per Co above this one. The list leaves out further states, from −11.0 up.", "Band gap (optB86b-vdW): 0.38 eV, indirect, from M to A. The least direct gap is 0.49 eV, at a point near k = (0.23, 0.23, 0.5). Here k is in the reciprocal axes of the conventional cell."]}, "run_times": {"this_calculation": ["VASP, optB86b-vdW single point, 14 runs: from 9 s (6 atoms, 175 k-points, light settings) to 2.5 min (12 atoms, 64 k-points, spin-polarised, light settings) on 16 vCPUs, summing to 14 min.", "VASP, optB86b-vdW single point, 5 runs (24 atoms, spin-polarised): from 2.3 min (32 k-points, light settings) to 10 min (96 k-points) on 32 vCPUs, summing to 22 min.", "The learned potential PET-OMat, finite-difference Hessian to precondition DFT's relaxation, 4 runs: from 13 s (6 atoms) to 16 s (24 atoms) on 4 vCPUs (AMD EPYC), summing to 56 s.", "VASP, optB86b-vdW relaxation, 3 runs (spin-polarised): from 1.8 min (6 atoms, 128 k-points, 4 steps) to 2.9 min (12 atoms, 4×4×4 k-mesh, 3 steps) on 16 vCPUs, summing to 6.8 min.", "VASP, optB86b-vdW relaxation (24 atoms, 32 k-points, spin-polarised, 3 steps): 9.4 min on 32 vCPUs (Intel Xeon).", "VASP, optB86b-vdW single point with band energies (6 atoms, 384 k-points, bands at 312 k-points, spin-polarised): 3.5 min on 16 vCPUs (AMD EPYC).", "Together these used 24 vCPU-hours."]}}